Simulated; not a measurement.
{"defect": "interstitial O", "place": "6.6 Å into the Si₀.₇₅Ge₀.₂₅ from interface 4, the lower (001) face of Si₀.₇₅Ge₀.₂₅ under SiO₂", "stack": "HfO₂/SiO₂ on Si₀.₇₅Ge₀.₂₅(001)", "series": ["interstitial O beside site 52 in a stack of HfO₂/SiO₂ on Si(001), and in stacks of the same bonding, by the channel's share of Ge"], "model": "The clean cell has 289 atoms and is 10.9 × 10.9 Å in the plane. It repeats 16 Å of Si₀.₇₅Ge₀.₂₅, 6 Å of amorphous SiO₂, 10 Å of amorphous HfO₂ and 6 Å of amorphous SiO₂, with no vacuum. The cell is a periodic stack of 16 Å of Si₀.₇₅Ge₀.₂₅(001), at Si's r²SCAN lattice in the plane, and 10 Å of amorphous HfO₂, of about 9.5 g/cm³, with 6 Å of amorphous SiO₂ between them on each side. The alloy is ordered, and its outermost plane on each face is all Si. The channel's two faces have 24 Si–O and 4 Si–H bonds, and 2 Si–Si between their own atoms. The film has just enough oxygen to close every shell. The learned potentials NEP89 and PET-MAD melted the film and cooled it over about 160 ps, with restraints that kept the faces' chosen bonds, the layers and a small dipole, and kept it from crystallising. It was chosen from several such quenches for a clean gap and a weak field in the channel, in r²SCAN, as HfO₂/SiO₂ on Si(001), whose elements were then changed. r²SCAN made and undid 12 defects in it, to let it settle, and relaxed its atoms and its period. A real interface has many local structures, and this is only one model.", "method": "Plane-wave PAW DFT in our DFT code, with waves that fade out about a cutoff of 510 eV and end at 561, the one k-point (¼, ¼, ¼) and 0.01 eV of Gaussian smearing. The meta-GGA r²SCAN and the screened hybrid HSE06 each relaxed all the atoms, at a fixed lattice. The learned potential PET-MAD, which knows no charge, relaxed 68 starts near this site and proposed 26 forms. Rough neutral single points, and then the relaxed states' orbitals, suggested which charges could be stable with the Fermi level between about -0.3 and 1.2 eV on HSE06's scale below. No charge past ±4 was tried, nor past ±2 in a cell that differs from the clean one only by an O atom or an added H. r²SCAN relaxed the likeliest forms, and some that were built by rule, with the charge +1, 0 or −2. In each charge that it held, it also relaxed any new form among the lowest two that another learned potential found from those forms and 32 or more distortions. That search had two rounds, whose starts and forms are counted together, repeats included. The second had more and other distortions, and handed up to twice as many forms to r²SCAN. HSE06 relaxed the lowest of them and further starts, with the charge +1 or 0. Each charge's lowest state was then solved again, in every functional, with a free spin and a search for lower electronic states. A charge counts only if it stays at the defect. Its periodic images are removed by this study's own solution of Komsa and Pasquarello's model, with a Gaussian charge and a fitted dipole between layers of calculated permittivity, lined up at the far atoms. As a check, HSE06 relaxed each state again in a cell of twice the area, without that search. A layer's band edges are calculated apart, in the same functional on a k-mesh, and lined up by the potential at its inner atoms. They are the bulk material's, and lack a thin layer's confinement, though a monolayer's are those of the lone sheet. A crystal's have r²SCAN's shift from spin–orbit coupling, which nothing else has, and a glass's lie in the tails of its bands. No energy has vibrations or temperature.", "known_errors": "Against 10 measured levels of dangling bonds at Si and SiC under SiO₂, HSE06 was 0.58 eV off on average (28% of the gap). That failed our check, as it did no better between like cases than predicting no change. On Si its +1/0 levels were on average 0.31 eV too low (28%), and its 0/−1 levels 0.13 eV too high (12%). On SiC those of a C adatom over a second-layer C, which may not be the measured centre, were 2.01 eV too high (62%). Against 46 measured levels of main-group defects in bulk crystals, placed in the middle of such stacks' channels, HSE06 gave a value for 43, and was 0.13 eV off on average (7% of the gap). That missed our marks, but beat predicting no change between like cases. Against 24 measured levels of transition metals placed likewise, HSE06 was 0.18 eV off on average (13% of the gap). That passed our check. Against 9 measured levels in insulators, which are less surely assigned, HSE06 gave a value for 7, and was 0.54 eV off on average (8% of the insulator's calculated gap), mostly too low. That missed our marks, but beat predicting no change between like cases. Against 36 measured valence offsets at insulators, HSE06 was 0.73 eV off on average (36% of their size), mostly too low. That missed our marks, but beat predicting no change between like cases. HSE06's isotropic hyperfine couplings were a median of 22% from 9 measured ones. That missed our marks, but beat predicting no change between like cases. This stack's HSE06 barrier for holes from amorphous HfO₂ into amorphous SiO₂, as a mean over its interfaces, is 0.54 eV (53%) under the median of 2 laboratories' measurements. A 4×4 k-mesh moved r²SCAN's formation energies of seven defects by up to 0.03 eV (about 1%) in a stack on Si that is 12 Å wide, and a Si vacancy's by 0.18 eV (about 5%) in one of 11 Å. The search for forms had one round unless the method says two, and it can miss a lower one, above all in a glass. After one round, a harder search put some charge over 0.1 eV lower in r²SCAN in 18 of 70 random defects, by 0.55 eV on average (19% of those formation energies) and up to 1.3. After two, a third round did so in 8 of 50 others, by 0.47 eV on average (23% of those formation energies) and up to 1.0. A state with fewer than two unpaired electrons had our DFT code's light search for lower electronic states, and its standard one lowered none of 180 such states. In 139 defects, VASP's r²SCAN levels on the same structures differed by 0.02 eV on average (0.8% of the first layer's HSE06 gap).", "notes": ["A cell of twice the area moves HSE06's energy of charge 0 by +0.16 eV, so the values aren't converged to better than that.", "None of the other charges that were tried gave HSE06 a deep level in that range. This cell can't show a shallow level."], "conventions": "Edges, levels and orbitals count from each functional's own valence edge of Si₀.₇₅Ge₀.₂₅, where that layer comes nearest to the defect. A formation energy has the Fermi level there, and exchanges atoms with O₂ molecules. Atoms keep their numbers in the clean stack. The near atoms' places count from the defect's centre, with z across the layers. Each is at its periodic image nearest that, so a bond may cross the cell's edge. An IAO charge is an atom's charge in our DFT code's intrinsic atomic orbitals.", "band_edges_eV": {"HSE06": {"Si₀.₇₅Ge₀.₂₅": {"valence": 0.0, "conduction": 0.91}, "amorphous HfO₂": {"valence": -3.48, "conduction": 2.08}, "amorphous SiO₂": {"valence": -4.05, "conduction": 3.43}}, "HISS": {"Si₀.₇₅Ge₀.₂₅": {"valence": 0.0, "conduction": 1.17}, "amorphous HfO₂": {"valence": -3.91, "conduction": 2.45}, "amorphous SiO₂": {"valence": -4.58, "conduction": 3.96}}, "TASK": {"Si₀.₇₅Ge₀.₂₅": {"valence": 0.0, "conduction": 0.84}, "amorphous HfO₂": {"valence": -3.22, "conduction": 2.09}, "amorphous SiO₂": {"valence": -3.83, "conduction": 4.66}}, "r²SCAN": {"Si₀.₇₅Ge₀.₂₅": {"valence": 0.0, "conduction": 0.57}, "amorphous HfO₂": {"valence": -2.97, "conduction": 1.47}, "amorphous SiO₂": {"valence": -3.44, "conduction": 2.92}}, "G₀W₀ from HSE06, in the bulk crystal, on HSE06's scale, with no like correction to the defect's levels": {"known_error": "G₀W₀'s edges aren't shown to be better than the hybrids'. It has no vertex terms or vibrations, its gap of Si is 1.41 eV, or 26% over the 1.12 measured at room temperature, and a start from r²SCAN made seven crystals' gaps 6 to 15% narrower.", "Si₀.₇₅Ge₀.₂₅": {"valence": -0.55, "conduction": 0.63}}}, "lowest held charges as the Fermi level rises through the gap of Si₀.₇₅Ge₀.₂₅": {"HSE06": ["0"], "HISS": ["0"], "TASK": ["0"], "r²SCAN": ["0"]}, "charge_states": [{"charge": "0", "formation_energy_eV": {"HSE06": -2.83, "HISS": -3.07, "r²SCAN": -3.0}, "in_HSE06": {"net_spin_moment_mu_B": 0, "atoms": [{"atom": "O290", "bonds_angstrom": {"Si39": 1.615, "Si47": 1.616}, "bond_angles_degrees": [160.0], "iao_charge": -0.92}, {"atom": "Si39", "bonds_angstrom": {"O290": 1.615, "Si48": 2.319, "Si31": 2.326, "Ge32": 2.373}, "bond_angles_degrees": [97.4, 102.5, 108.8, 114.4, 114.5, 116.6], "iao_charge": 0.59, "iao_charge_in_the_clean_stack": 0.03}, {"atom": "Si47", "bonds_angstrom": {"O290": 1.616, "Si55": 2.335, "Si52": 2.342, "Si36": 2.345}, "bond_angles_degrees": [95.5, 102.7, 110.3, 113.8, 114.8, 117.1], "iao_charge": 0.57, "iao_charge_in_the_clean_stack": 0.0}], "new_bonds_angstrom": {"Si39–O290": 1.61, "Si47–O290": 1.62}, "broken_bonds_angstrom": {"Si39–Si47": 3.18}, "largest_move_of_a_host_atom_angstrom": {"within 5 Å": 0.42, "beyond": 0.16}, "included_correction_for_periodic_images_eV": 0.0, "near_atoms_angstrom": {"O290": [0.0, 0.0, 0.0], "Si39": [0.73, -1.12, -0.91], "Si47": [-1.13, 0.72, 0.9], "Si55": [0.37, 1.96, 2.2], "Ge32": [1.98, 0.37, -2.28], "Si48": [1.92, -2.34, 0.65], "Si36": [-2.38, 1.9, -0.7], "Si31": [-0.9, -2.33, -2.05], "Si52": [-2.34, -0.87, 2.12], "Ge46": [1.75, 3.15, 0.65], "Si40": [3.15, 1.76, -0.73], "Si56": [3.11, -0.9, 2.09], "Si64": [1.74, 0.49, 3.44], "Si29": [-0.94, 3.18, -2.1], "Ge23": [0.48, 1.85, -3.5], "Ge53": [0.41, -3.57, 2.03], "Si20": [-2.21, -0.93, -3.38]}}, "change of HSE06's formation energy in a cell of twice the area, eV": 0.16, "higher_forms_without_the_electronic_search": {"r²SCAN": [{"eV_higher": 0.04, "net_spin_moment_mu_B": 0, "new_bonds_angstrom": {"Si52–O290": 1.61, "Si63–O290": 1.61}, "broken_bonds_angstrom": {"Si52–Si63": 3.19}}, {"net_spin_moment_mu_B": 0, "new_bonds_angstrom": {"Si47–O290": 1.62, "Si52–O290": 1.62}, "broken_bonds_angstrom": {"Si47–Si52": 3.18}}, {"net_spin_moment_mu_B": 0, "new_bonds_angstrom": {"Ge44–O290": 1.79, "Si52–O290": 1.61}, "broken_bonds_angstrom": {"Ge44–Si52": 3.21}}, {"eV_higher": 3.11, "net_spin_moment_mu_B": 0, "new_bonds_angstrom": {"Si39–O290": 1.77, "Si52–O290": 1.69}}]}}], "to_add_to_HSE06's_formation_energies_eV": {"with O from amorphous HfO₂ that is in equilibrium with the element Hf": 5.2, "with O from amorphous SiO₂ that is in equilibrium with the element Si": 4.29}, "charges_tried_and_not_held": {"HSE06": {"+1": "a hole lay in the stack's own filled states, wholly or in part"}, "r²SCAN": {"+1": "a hole lay in the stack's own filled states, wholly or in part"}}, "agreement_of_the_functionals": {"formation_energies_of_one_sign": "1 of 1"}, "run_times": ["r²SCAN relaxation in our DFT code, 12 runs (289 to 290 atoms): 197 to 591 s each on 16 vCPUs (AMD EPYC, Intel Xeon).", "search of the defect's forms with the learned potential PET-MAD, 2 runs (290 atoms): 429 to 443 s each on 16 vCPUs (AMD EPYC).", "r²SCAN single point with a search for lower states in our DFT code, 2 runs (289 to 290 atoms): 242 to 781 s each on 32 vCPUs (AMD EPYC, Intel Xeon).", "r²SCAN rough single points on the proposed forms in our DFT code, 5 runs (290 atoms): 109 to 523 s each on 16 vCPUs (AMD EPYC, Intel Xeon).", "r²SCAN relaxation in our DFT code (290 atoms): 292 s on 32 vCPUs (AMD EPYC).", "relaxations with a learned potential, and not DFT, 2 runs (290 atoms): 9 to 11 s each on one shared H100.", "r²SCAN relaxation in our DFT code (290 atoms): 18 s on one H100.", "HSE06 relaxation in our DFT code (289 atoms): 642 s on 32 vCPUs (AMD EPYC).", "HSE06 single point with a search for lower states in our DFT code (289 atoms): 87 s on one H200.", "HSE06 relaxation in our DFT code, 4 runs (290 to 579 atoms): 26 to 82 s each on one H100.", "HSE06 single point with a search for lower states in our DFT code (290 atoms): 78 s on one H100.", "HISS single point with a search for lower states in our DFT code, 2 runs (289 to 290 atoms): 99 to 105 s each on one H100.", "TASK single point with a search for lower states in our DFT code, 2 runs (289 to 290 atoms): 222 to 466 s each on 32 vCPUs (AMD EPYC, Intel Xeon)."]}